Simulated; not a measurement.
{"formula": "SrLaGaO4", "space_group": "I4mm", "property": "electric field gradients and quadrupole couplings", "method": {"name": "r²SCAN", "program": "dft", "known_error": "In our tests on 74 crystals, 83 quadrupole couplings of various elements lay typically 10% from the measured ones, and within 25% four times in five, though small ones can be far off."}, "notes": ["The gradients are for atoms at rest. Vzz is the tensor's principal value of largest size. A coupling is the size of eQVzz/h, for the isotope's tabulated quadrupole moment Q (Stone, IAEA, INDC(NDS)-0833, 2021). A site's number counts its element's sites in the structure's order.", "The remaining notes are on the crystal's structure and ground state.", "The gap in r²SCAN is typically 20 to 30% too narrow, by our tests."], "values": {"sites": {"Sr": {"Vzz_1e21_V_per_m2": -4.99, "asymmetry": 0.0, "isotope": "87Sr", "quadrupole_coupling_size_MHz": 36.8, "highest_NQR_line_MHz": 6.14}, "La": {"Vzz_1e21_V_per_m2": -12.0, "asymmetry": 0.0, "isotope": "139La", "quadrupole_coupling_size_MHz": 60.0, "highest_NQR_line_MHz": 12.9}, "Ga": {"Vzz_1e21_V_per_m2": 4.36, "asymmetry": 0.0, "Vzz_axis": "along c (towards a neighbouring O)", "isotope": "69Ga", "quadrupole_coupling_size_MHz": 18.0, "highest_NQR_line_MHz": 9.01}, "O1": {"Vzz_1e21_V_per_m2": 2.7, "asymmetry": 0.0, "isotope": "17O", "quadrupole_coupling_size_MHz": 1.67, "highest_NQR_line_MHz": 0.502}, "O2": {"Vzz_1e21_V_per_m2": -0.34, "asymmetry": 0.0, "isotope": "17O", "quadrupole_coupling_size_MHz": 0.209, "highest_NQR_line_MHz": 0.063}, "O3": {"Vzz_1e21_V_per_m2": 6.12, "asymmetry": 0.11, "isotope": "17O", "quadrupole_coupling_size_MHz": 3.79, "highest_NQR_line_MHz": 1.13}}}, "structure": {"cell": {"a": 3.849, "c": 12.575}, "sites": [["Sr", "2a", 0, 0, 0], ["La", "2a", 0, 0, 0.2836], ["Ga", "2a", 0, 0, 0.6353], ["O", "2a", 0, 0, 0.4739], ["O", "2a", 0, 0, 0.8068], ["O", "4b", 0, 0.5, 0.147]], "relaxed_in": "r²SCAN", "starting_structure": "a calculated one from the Materials Project"}, "ground_state": {"method": "r²SCAN", "program": "dft", "energy_above_hull_meV_per_atom": 0, "magnetic_order": "none"}, "notes_on_the_results": {"notes": ["By Löwdin's projections, Ga's p orbital along the axis of Vzz holds 0.46 electrons, and the two across it 0.47 each on average. These counts move charge from anions to cations, so they compare only between sites with like neighbours, and to about 0.03 electron. In our tests an imbalance of under 0.2 electron followed the gradient poorly."]}, "run_times": {"this_property": ["r²SCAN single point with electric field gradients (7 atoms, 400 k-points): 7 s on 4 vCPUs (AMD EPYC).", "r²SCAN single point (7 atoms, 400 k-points): 10 s on 4 vCPUs (AMD EPYC).", "Together these used 68 vCPU-seconds."]}}